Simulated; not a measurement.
{"formula": "Sc4MgZnGa2", "space_group": "R-3m", "property": "relaxed structure and formation energy", "method": {"name": "r²SCAN", "program": "dft", "known_error": "On alloys and other crystals with few anions or none in our tests, it missed measured formation enthalpies by 0.05 eV per atom and volumes by 1.5% on average. Its competing phases and elements may have used any of our builds. Put on one zero, their energies agreed within 0.13 meV per atom in nine of ten, but about one magnetic run in fifty ended in another state."}, "notes": ["A learned potential took the relaxation's first steps, and DFT finished it. No distortion of lower symmetry was looked for, except any that an order of spins or orbitals brings, so the crystal may be unstable against one.", "The hull is built from a list of measured and predicted phases of these elements, in the same method. Most of those were relaxed by a learned potential and then loosely by DFT, which in a few left the potential's cell as it was.", "In our tests the cohesive energies of 22 transition metals missed by 0.4 eV per atom on average, and a compound carries its elements' errors in proportion.", "The states at the Fermi level are averaged over about 0.1 eV.", "A label such as Sc1 counts that element's sites, in the structure's order.", "Our list of phases has no other structure of this formula, so none was compared."], "structure": {"cell": {"a": 4.776, "c": 23.456}, "sites": [["Sc", "6c", 0, 0, 0.1303], ["Sc", "6c", 0, 0, 0.3812], ["Mg", "3a", 0, 0, 0], ["Zn", "3b", 0, 0, 0.5], ["Ga", "6c", 0, 0, 0.2564]], "relaxed_in": "r²SCAN", "before_relaxation": {"source": "a calculated one from the Alexandria database", "space_group": "R-3m", "cell": {"a": 4.796, "c": 23.547}, "sites": [["Sc", "6c", 0, 0, 0.1297], ["Sc", "6c", 0, 0, 0.3805], ["Mg", "3a", 0, 0, 0], ["Zn", "3b", 0, 0, 0.5], ["Ga", "6c", 0, 0, 0.2554]]}}, "values": {"formation_energy_eV_per_atom": -0.477, "energy_above_hull_meV_per_atom": 27, "cohesive_energy_eV_per_atom": 3.6, "band_gap_eV": 0.0, "states_at_fermi_level_per_eV_per_atom": 0.65, "unenhanced_sommerfeld_coefficient_mJ_per_K2_per_mol_of_atoms": 1.53, "density_g_per_cm3": 4.4, "volume_Å3_per_atom": 19.31, "magnetic_order": "none", "dimensions_of_bonding": 3, "is_polar": false, "nearest_neighbours_Å": {"Sc–Zn": 2.79, "Sc–Ga": 2.84, "Sc–Mg": 2.98}, "neighbours": {"Sc1": "3 Zn at 2.89 Å, 4 Ga (1 at 2.96 and 3 at 3.03 Å), 1 Mg at 3.06 Å and 6 Sc (3 at 3.24 and 3 at 3.37 Å)", "Sc2": "1 Zn at 2.79 Å, 4 Ga (3 at 2.84 and 1 at 2.93 Å), 3 Mg at 2.98 Å and 6 Sc (3 at 3.37 and 3 at 3.56 Å)", "Mg": "8 Sc (6 at 2.98 and 2 at 3.06 Å) and 6 Ga at 3.30 Å", "Zn": "8 Sc (2 at 2.79 and 6 at 2.89 Å) [cube]", "Ga": "8 Sc at 2.84 to 3.03 Å and 3 Mg at 3.30 Å"}, "shortest_distances_of_other_pairs_Å": {"Zn–Ga": 3.47}, "lowest_mixture_of_other_formulas": [{"formula": "Sc3Ga2", "space_group": "I4/mcm", "share_of_atoms": 0.625, "formation_energy_eV_per_atom": -0.643, "structure_is_from": "the Materials Project"}, {"formula": "ScZn", "space_group": "Pm-3m", "share_of_atoms": 0.25, "formation_energy_eV_per_atom": -0.407, "structure_is_from": "the Materials Project"}, {"formula": "Mg", "share_of_atoms": 0.125}], "energy_above_that_mixture_meV_per_atom": 27}, "notes_on_the_results": {"notes": ["The formation energy is relative to hcp Sc (ferromagnetic in r²SCAN, unlike the real metal; the moments lower that metal by about 40 meV per Sc atom), hcp Mg, hcp Zn and α-Ga.", "Weak moments appear on a coarse mesh of k-points, but not on the finest."]}, "run_times": {"relaxation_and_ground_state": ["The learned potential PET-MAD, first guess at the structure, which DFT may not use (8 atoms): 14 s on 4 vCPUs (AMD EPYC).", "r²SCAN single point, 6 runs (8 atoms): from 9 s (256 k-points, light settings) to 20 s (256 k-points, spin-polarised, light settings) on 4 vCPUs (AMD EPYC), summing to 74 s.", "r²SCAN single point, 6 runs (spin-polarised): from 9 s to 22 s (both of those: 16 atoms, 128 k-points, light settings) on 16 vCPUs (AMD EPYC), summing to 1.7 min.", "r²SCAN relaxation, 2 runs (8 atoms, 256 k-points, spin-polarised, 5 steps): 16 to 17 s each on 16 vCPUs (AMD EPYC).", "r²SCAN single point with band energies (8 atoms, 256 k-points, bands at 154 k-points): 12 s on 4 vCPUs (AMD EPYC).", "Together these used 42 vCPU-minutes."]}}